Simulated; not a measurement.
{"formula": "ScVO4", "space_group": "C2/m", "property": "Bader charges", "method": {"name": "r²SCAN, with Bader's analysis of the density", "program": "our DFT code", "known_error": "In our tests on over 100 crystals, our DFT code's and VASP's mean charges of an element differed by 0.01 e in the median, and by about 0.3 e at most, in perchlorates, where our DFT code's match a calculation with all the electrons."}, "notes": ["Sites are numbered by element in the order of the structure's list, and are given only where an element's atoms differ by 0.05 e or more.", "A Bader charge is not an oxidation state: in a salt it's usually smaller, and in an alloy it also counts how the atoms share the space.", "Our own script averages the atoms' charges, and gives any maximum of the density on a bond between two like atoms of a non-metal or metalloid to those atoms.", "The remaining notes are on the crystal's structure and ground state.", "In our tests on thirteen oxides of pentavalent V, the gap in r²SCAN was from 13% narrower than the measured one to 30% wider, and more often wider."], "structure": {"cell": {"a": 12.41, "b": 3.727, "c": 6.857, "beta": 106.18}, "sites": [["Sc", "4i", 0.2007, 0, 0.301], ["V", "4i", 0.1008, 0, 0.7363], ["O", "4i", 0.0404, 0, 0.3367], ["O", "4i", 0.1392, 0, 0.9871], ["O", "4i", 0.2408, 0, 0.6367], ["O", "4i", 0.3753, 0, 0.2975]], "relaxed_in": "r²SCAN", "starting_structure": "a calculated one from the Open Quantum Materials Database"}, "values": {"mean_charges_e": {"Sc": 2.12, "V": 2.34, "O": -1.12}, "charges_of_unlike_sites_e": {"O1": -1.04, "O2": -0.98, "O3": -1.3, "O4": -1.14}, "mean_basin_volumes_Å3": {"Sc": 8.6, "V": 6.8, "O": 14.9}}, "ground_state": {"method": "r²SCAN", "program": "our DFT code", "energy_above_hull_meV_per_atom": 88, "magnetic_order": "none"}, "notes_on_the_results": {"notes": ["The remaining notes are on the crystal's structure and ground state.", "The crystal lies 88 meV per atom above another structure of this formula, a measured one (COD 4501809) in space group I4_1/amd."]}, "run_times": {"this_property": ["Our DFT code, r²SCAN single point with Bader charges (12 atoms, 240 k-points): 20 s on 4 vCPUs (AMD EPYC)."]}}